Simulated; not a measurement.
{"formula": "C11H16Cl2N2OPdS", "space_group": "P-1", "property": "band gap", "method": {"name": "HSE06, without phonons or spin–orbit coupling, but for the values that name the coupling", "program": "dft", "known_error": ""}, "notes": ["If this gap lies between the filled and the empty d levels of Pd, excitations within that shell can absorb light far below it.", "HSE06's band edges were sought on its k-mesh, at points where the ground state's bands lie at or near their edges, and where its own levels pointed to a narrower gap. So a place that symmetry doesn't fix is usually taken from those bands, and is only rough.", "Coordinates of k are in the reciprocal axes of the conventional cell."], "structure": {"cell": {"a": 8.222, "b": 9.41, "c": 10.387, "alpha": 110.44, "beta": 111.89, "gamma": 97.25}, "sites": [["N", "2i", 0.0754, 0.1857, 0.1363], ["N", "2i", 0.2617, 0.3743, 0.617], ["H", "2i", 0.1238, 0.2681, -0.0094], ["H", "2i", 0.2037, 0.7725, 0.1718], ["H", "2i", 0.2142, 0.5776, 0.7447], ["H", "2i", 0.2297, 0.5767, 0.5785], ["H", "2i", 0.2843, 0.3572, 0.8177], ["H", "2i", 0.273, 0.3809, 0.4218], ["H", "2i", 0.3066, 0.1179, 0.3108], ["H", "2i", 0.3273, 0.0841, 0.4733], ["H", "2i", 0.3322, 0.9449, 0.8757], ["H", "2i", 0.3541, 0.2126, 0.7057], ["H", "2i", 0.3577, 0.5781, 0.2117], ["H", "2i", 0.4401, 0.8805, 0.1038], ["H", "2i", 0.3837, 0.5806, 0.0503], ["H", "2i", 0.4799, 0.3696, 0.5517], ["H", "2i", 0.4275, 0.3754, 0.2858], ["H", "2i", 0.5012, 0.7701, 0.8224], ["Pd", "2i", 0.0177, 0.7538, 0.4835], ["C", "2i", 0.0175, 0.2201, 0.0151], ["C", "2i", 0.0503, 0.8716, 0.83], ["C", "2i", 0.166, 0.8026, 0.075], ["C", "2i", 0.2379, 0.899, 0.9117], ["C", "2i", 0.2711, 0.1482, 0.4061], ["C", "2i", 0.2891, 0.5492, 0.6767], ["C", "2i", 0.2956, 0.8622, 0.0365], ["C", "2i", 0.3299, 0.3252, 0.4978], ["C", "2i", 0.36, 0.3378, 0.7496], ["C", "2i", 0.4426, 0.5565, 0.1507], ["C", "2i", 0.4898, 0.644, 0.777], ["O", "2i", 0.4354, 0.3933, 0.0957], ["S", "2i", 0.0248, 0.0706, 0.3263], ["Cl", "2i", 0.0638, 0.5841, 0.2827], ["Cl", "2i", 0.3238, 0.8995, 0.6011]], "relaxed_in": "r²SCAN+rVV10", "starting_structure": "a measured one from the Crystallography Open Database"}, "values": {"band_gap_eV": 3.52, "gap_type": "indirect", "valence_top_at": "zone-boundary point k = (0.5, 0, −0.5)", "conduction_bottom_at": "Γ", "least_direct_gap_eV": 3.55, "least_direct_gap_at": "near k = (0.22, 0.08, −0.5)", "band_gap_with_spin_orbit_eV": 3.5}, "ground_state": {"method": "r²SCAN+rVV10", "program": "dft", "energy_above_hull_meV_per_atom": 242, "band_gap_eV": 2.34, "magnetic_order": "none"}, "notes_on_the_results": {"notes": ["The gap with spin–orbit coupling is HSE06's, less the 0.02 eV that the coupling takes from the gap in r²SCAN on this structure.", "The remaining notes are on the crystal's structure and ground state.", "Its volume ends 6% smaller than in the measured structure from which it began. The calculation leaves out thermal and zero-point expansion."]}, "run_times": {"this_property": ["HSE06 single point with band energies (68 atoms, 18 k-points, bands at 7 k-points): 65 s on 32 vCPUs (Intel Xeon).", "r²SCAN single point, 2 runs (68 atoms): 15 s (18 k-points) and 35 s (80 k-points) on 16 vCPUs (Intel Xeon).", "r²SCAN single point with band energies, 2 runs (68 atoms, 18 k-points): 36 s (bands at 52 k-points) and 51 s (bands at 77 k-points) on 16 vCPUs (Intel Xeon).", "r²SCAN+SOC single point with band energies (68 atoms, 18 k-points, with a search for the band edges over many further k-points): 65 s on 16 vCPUs (Intel Xeon).", "Together these used 89 vCPU-minutes.", "Of these, the runs added for a study of the band edges with spin–orbit coupling (methods run: r²SCAN, r²SCAN+SOC) used 54 vCPU-minutes.", "A calculation may also rest on runs that weren't added for it."]}}